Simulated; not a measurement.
{"formula": "ZnMnCrS4", "space_group": "Imma", "property": "orbital make-up of the electronic states", "method": {"name": "r²SCAN, with Löwdin's projections of the states", "program": "our DFT code", "known_error": "In our tests on 61 crystals, our DFT code and VASP agreed within 0.05 eV on a centre and 1 point on a share nine times in ten, but another choice of orbitals often changes a share by 10 to 60% of itself, and typically moves a centre by 0.1 eV, or by 0.3 for an early metal's d and 0.7 for a metal's p."}, "notes": ["Our DFT code projects the states on free atoms' orbitals, made orthogonal by Löwdin's method, and our own script averages over energy, so counts and shares are approximate.", "A shell's centre is the mean energy of the middle 80% of its filled states, over all its element's atoms, and its marks are the means around their 10% and 90% points. Its count includes its share of the bonds, so a formally empty shell has one too.", "In our tests against measurement (in arXiv:1505.05245 and arXiv:2007.11150), r²SCAN put the d states of Zn and Cd 1.6 to 3.2 eV too high.", "Energies are from the Fermi level, and states are counted down to −12 eV, or −17 for Zn 3d, Cr 3d and S 3p. A shell may have gaps between its marks, so its centre is a mean and needn't be a level. Weight in a distant band can pull a mark far out, and the centre too.", "Densities of states are of both spins, and are converged to about 5%, except beside narrow peaks and in dips. Those at the Fermi level are averaged over about 0.1 eV, so beside a steep edge they take in its tail.", "The rest of the states lies in shells that aren't named, such as most elements' outer s, or in no orbital, as between the atoms. Most metals' empty p shells aren't projected on, so their neighbours' counts and shares take in part of that weight.", "The remaining notes are on the crystal's structure and ground state.", "Without a U, r²SCAN can turn an insulating sulfide or selenide with moments into a metal, as r²SCAN did GaV₄S₈ in our tests, though most such metals had no gap in HSE06 either.", "r²SCAN can give a metal moments that are too large, or that the real one lacks, and can choose the wrong order."], "structure": {"cell": {"a": 7.066, "b": 7.106, "c": 10.128}, "sites": [["Zn", "4e", 0, 0.25, 0.6284], ["Mn", "4c", 0.25, 0.25, 0.25], ["Cr", "4a", 0, 0, 0], ["S", "8h", 0, 0.016, 0.2375], ["S", "8i", 0.2312, 0.25, 0.0054]], "relaxed_in": "r²SCAN", "starting_structure": "a calculated one from the Alexandria database"}, "values": {"filled_shells": {"Zn 3d": {"electrons_per_atom": 10.0, "centre_eV": -7.33, "lower_mark_eV": -7.5, "upper_mark_eV": -6.5}, "Mn 3d": {"electrons_per_atom": 5.2, "centre_eV": -3.67, "lower_mark_eV": -5.1, "upper_mark_eV": -1.7}, "Cr 3d": {"electrons_per_atom": 4.7, "centre_eV": -2.82, "lower_mark_eV": -6.0, "upper_mark_eV": -1.4}, "S 3p": {"electrons_per_atom": 4.9, "centre_eV": -3.63, "lower_mark_eV": -6.1, "upper_mark_eV": -1.6}}, "states_at_the_fermi_level_per_eV_per_atom": 0.27, "mean_states_per_eV_per_atom_in_ranges_from_the_fermi_level": {"−1.5 to 0 eV": 0.26, "−0.3 to 0 eV": 0.24, "0 to 0.3 eV": 0.26, "0 to 1.5 eV": 0.27}, "shares_at_the_fermi_level_percent": {"S 3p": 58, "Mn 3d": 31, "Cr 3d": 5, "Zn 3d": 1, "the rest": 6}, "states_at_the_fermi_level_per_eV_per_atom_of_its_element": {"Zn 3d": 0.01, "Mn 3d": 0.58, "Cr 3d": 0.091, "S 3p": 0.27}}, "ground_state": {"method": "r²SCAN", "program": "our DFT code", "energy_above_hull_meV_per_atom": 26, "magnetic_order": "ferromagnetic"}, "notes_on_the_results": {"notes": ["Within 1.5 eV of the Fermi level the density of states, per eV and atom and averaged over about 0.1 eV, is highest (0.60) at the upper end of that range. Within 1.5 eV of the Fermi level it is lowest (0.084) at +0.75 eV."]}, "run_times": {"this_property": ["Our DFT code, r²SCAN single point with density of states (14 atoms, 7×7×7 k-mesh, 13×13×13 k-mesh for the density of states, spin-polarised): 72 s on 16 vCPUs (AMD EPYC)."]}}